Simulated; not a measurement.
{"formula": "BaSr(SeO4)2", "space_group": "R-3", "property": "large polarons", "method": {"name": "r²SCAN, by Fröhlich's model and Feynman's solution of it, from the band masses, the Born charges and the vibrations at Γ", "program": "dft", "known_error": "In our tests on six simple semiconductors and halides, the electrons' coupling lay within 20% of the value that follows from measurements in five (listed by Devreese, arXiv:cond-mat/0004497) and was half of it in CuCl (whose measured phonon we took from memory), and holes, edges of d or f bands and compounds of Pb, Bi or Po weren't tested."}, "notes": ["Spin–orbit coupling is left out. Where an edge is made of the levels of Se, other than s levels, it can change that carrier's mass severalfold, and the other values change with the mass.", "Masses are in electron masses, at the polar phonons' energy from each band edge, and α is the Fröhlich coupling. The model leaves out short-range forces, which can trap a carrier whatever its α.", "Here k is in the reciprocal vectors of the cell that is given.", "The remaining notes are on the crystal's structure and ground state.", "The gap in r²SCAN is typically 20 to 30% too narrow, by our tests."], "values": {"electron_frohlich_coupling": 3.93, "electron_polaron_binding_meV": 140, "electron_polaron_mass_m_e": 1.4, "hole_frohlich_coupling": 9.78, "hole_polaron_binding_meV": null, "hole_polaron_mass_m_e": null, "mean_longitudinal_polar_phonon_meV": 34}, "structure": {"cell": {"a": 5.334, "c": 23.062}, "sites": [["Ba", "3a", 0, 0, 0], ["Sr", "3b", 0, 0, 0.5], ["Se", "6c", 0, 0, 0.2548], ["O", "6c", 0, 0, 0.3262], ["O", "18f", 0.0219, 0.3967, 0.4346]], "relaxed_in": "r²SCAN", "starting_structure": "a calculated one from the Alexandria database"}, "ground_state": {"method": "r²SCAN", "program": "dft", "energy_above_hull_meV_per_atom": 52, "magnetic_order": "none"}, "notes_on_the_results": {"notes": ["ε∞ is 2.81 and ε₀ is 9.15, and 1/ε∞ − 1/ε₀, as a mean over directions, is 0.247. The longitudinal polar modes that screen most lie between 13 and 113 meV. One mean stands for them only roughly.", "Electrons, at Γ: the conductivity mass is 0.55, and α uses ⟨√m⟩² = 0.55. Summed over the polar modes, α is 3.93, and with a mean phonon of 34 meV the length √(ħ/2mω) is 14.4 Å. The polaron is bound by 140 meV, and its mass is 1.4.", "Holes, at Γ: the conductivity mass is 3.7, and α uses ⟨√m⟩² = 3.4, over 2 bands. Summed over the polar modes, α is 9.78, and with a mean phonon of 34 meV the length √(ħ/2mω) is 5.8 Å. The polaron is bound by 439 meV, and its mass is 420. The bands' mixing, which is left out, would make the polaron heavier. By direction and band, the masses run from about 1.8 to 6.2 or more, so one mass stands for them only roughly. The polaron's binding and mass count as no value, since so strongly coupled a carrier may well trap itself and hop, which a large polaron's model doesn't describe. Another valley at a point near k = (0.55, −0.32, 1.46), 0.07 eV further from the gap, is left out."]}, "run_times": {"this_property": ["r²SCAN DFPT Γ-point phonons, permittivity and Born charges with their ground state (12 atoms, 49 k-points, further k-points of its own for the field's response): 37 s on 16 vCPUs (Intel Xeon).", "r²SCAN single point with band energies, 4 runs (12 atoms, 49 k-points): from 10 s (bands at 15 k-points) to 23 s (bands at 77 k-points) on 4 vCPUs (Intel Xeon), summing to 55 s.", "Together these used 14 vCPU-minutes."]}}